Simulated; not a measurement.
{"reaction": "[La(H₂O)₉]³⁺ + C₄H₄O₆²⁻ ⇌ [La(C₄H₄O₆)(H₂O)₇]⁺ + 2 H₂O", "what": "Binding of C₄H₄O₆²⁻, to give La(III) with 1 × L-tartrate, at a net charge of +1", "ligand": {"name": "L-tartrate", "as_a_neutral_molecule": "C₄H₆O₆", "SMILES_without_its_movable_protons,_and_with_its_donors_numbered": "[O-:2]C(=[O:3])[C@H]([O-:1])[C@@H]([O-:6])C([O-:4])=[O:5]"}, "about": "An equilibrium in water at 25 °C and infinite dilution, of the sort that decides what wet etches, cleans and polishes dissolve and keep in solution. A complex here has one central atom, and is given in its lowest form found, with whatever number of bound waters that has. Ions and ligands are crossed to fill series, so many of these species would really precipitate, polymerise or react further, or form too slowly to be seen, and none of that is considered.", "series": ["Binding of C₄H₄O₆²⁻, to give M(III) with 1 × L-tartrate, at a net charge of +1", "Binding of L, with a charge of −2, to give La(III) with 1 × L, at a net charge of +1", "Binding of C₄H₄O₆²⁻, to give La(III) with n × L-tartrate, at a net charge of +3 − 2n"], "method": {"solvent": "There are two models of the water, both inside a continuum. The fuller one gives each solute 12 explicit outer waters, beyond any that are bound to its centre. The other has no outer waters. The continuum has no hydrogen bonds, and hydrates small or highly charged ions too weakly, so without outer waters a reaction that neutralises charge is often too favourable by many powers of ten.", "structures": "The learned potential OrbMol-v2, with a cheap continuum and corrections from DFT, searched the number of bound waters, the donors, the protons' places, the shape and the conformation. The lowest forms were then relaxed in B3LYP-D4 by PySCF, in C-PCM water with SMD's radii, with def2-SVP on H to F, def2-TZVP on heavier atoms (less the main groups' f functions), and diffuse functions on N, chalcogens and halogens. They were ranked by their free energy in ωB97M-V, the main method, less 8 kJ/mol for each bound water, which is our estimate of its gain from outer waters. The lowest was given outer waters, as were any close second and any likely form with one or two more bound waters, which may last only among outer ones. The lowest of those was then taken, by that method and the potential's vibrations, or by DFT's own where those were in doubt. It's used in every method. The model with no outer waters uses the form from which that cluster was begun, which needn't be its own lowest. Except under its clusters, a species is described below as it is with no outer waters.", "outer_waters": "The learned potential searched about 250 arrangements of the outer waters on that form, and B3LYP-D4 relaxed the whole of the likeliest cluster in which the solute keeps its protons and ligands. Its vibrations are from one-sided differences of DFT's forces, less the potential's estimate of their anharmonic error. A solute X has the chemical potential of X(H₂O)₁₂, less that of (H₂O)₁₂ at a twelfth of the liquid's concentration. One minimum so stands for the liquid's many arrangements. Bound waters may come off as it relaxes, which leaves more than 12 outer ones, and those further ones are subtracted at water's own chemical potential. The solute's conformation isn't searched again among the waters, so it may keep an inner hydrogen bond that they would really open. A free ligand, or an ion with only water's ligands, usually has the mean of two or three independent searches. Any CCSD(T) value with outer waters is ωB97M-V's, plus what CCSD(T) changes in the reaction without them, in which each proton is for this counted as H₃O⁺ less H₂O. There is none if a species has another form among the waters.", "free_energies": "All methods share the terms for nuclear motion: a rigid rotor with B3LYP-D4's unscaled harmonic vibrations, from differences of its forces, with Grimme's free-rotor entropy for modes under about 100 cm⁻¹. Small imaginary wavenumbers, which waters' nearly free turns often give, count as real. The terms include the spin's multiplicity and the symmetry number, which for a complex and its clusters is that of its donors on the nearest ideal polyhedron, halved if it's chiral and its ligand isn't. A linear complex has the whole molecule's, if that is larger. Other forms, conformers and orbital degeneracy aren't counted. Solutes are at 1 mol/L, and water is the pure liquid.", "stand_ins": "So it searched again, with a closed-shell element standing in for the centre, for the forms and outer waters of [La(H₂O)₉]³⁺, and for the forms and outer waters of [La(C₄H₄O₆)(H₂O)₇]⁺. DFT relaxed both results with the real element, and the second was taken if it was clearly lower or a new form.", "energies": "Final energies are single points by PySCF, in the def2-TZVPD basis with density fitting, in SMD's continuum of water at 25 °C, with SMD18's radii for Br and I and at least 2 Å for each metal. Elements past Kr have def2's scalar-relativistic core potentials, and there is no other relativity, no spin–orbit coupling and no counterpoise correction. The second continuum is C-PCM, with 1.2 times the van der Waals radii (1.32 Å for H, and at least 2.4 Å for metals) and no surface tensions. The values in a vacuum are on the same structures. There most ions with two or more negative charges don't bind their last electrons, which only the basis holds in.", "water": "With outer waters, a water molecule's chemical potential is the step from (H₂O)₁₂ to (H₂O)₁₃, by the means of about 16 searches of each. Without them, it's that of one molecule in the continuum, at 55.34 mol/L.", "properties": "Charges, spins and Wiberg's bond orders are of ωB97M-V's orbitals in SMD, in intrinsic atomic orbitals that are built on the free atoms' Hartree–Fock orbitals. The frontier levels are that calculation's too, where the lowest empty one is often a diffuse state, and the dipole is about the centre of mass.", "tests": "Of 464 species that were searched again with twice the starts, 13 came out over 14 kJ/mol lower with outer waters, which is 2.5 powers of ten in a constant, and 13 as much higher. The largest fall was 25 kJ/mol. Of 925 searches of outer waters on ions that had several, 1 ended over 25 kJ/mol above their middle one, or the lower of two. Such a stray is left out, but wouldn't be noticed in a complex with a ligand, which nearly always has only one. In 189 reactions with no outer waters, ωB97M-V/def2-QZVPPD was 2.9 kJ/mol from the main method on average (4.2% of their free energies' mean size). In 189 reactions with no outer waters, ωB97M-V by Psi4 was 0.9 kJ/mol from the main method on average (1.3% of their free energies' mean size).", "runs": "The runs below include those on rival forms, whose warnings needn't apply to the forms that are used."}, "results": [{"model": "with 12 outer waters", "equation": "[La(H₂O)₉]³⁺ + C₄H₄O₆²⁻ ⇌ [La(C₄H₄O₆)(H₂O)₇]⁺ + 2 H₂O", "known_error": "Against 553 binding constants that were measured, or follow from measured constants, ωB97M-V's values with 12 outer waters were 2.5 powers of ten off on average (50% of their mean size), with a mean error of +1.8. The other methods' average misses were: PBE0-D3(BJ) 3.3, r²SCAN-D4 2.9, CCSD(T) 2.5 (on 131). Between like-charged cases that differ only in the ion or the ligand, the 2741 changes were off by 67% of their measured mean size, and 92% of the 1754 of a power of ten or more had the right sign. Within one oxidation state, the 2708 changes were off by 67% of their measured mean size, and 92% of the 1736 of a power of ten or more had the right sign. The check of ωB97M-V, whose marks were 2 powers of ten, 50% and 85%, was missed. For the 80 with a ligand that we class, like this one, as binding by three or more donors, the mean error was +6.2, with a standard deviation of 4.0. For the 22 with this case's charges, the mean error was +1.6, with a standard deviation of 1.7. For the 10 with this ion, the mean error was +0.7, with a standard deviation of 3.6. For the 13 with this ligand, the mean error was +1.7, with a standard deviation of 2.1.", "scatter": "Independent searches of one solute's outer waters scatter by about 6 kJ/mol, which here is a standard deviation of about 1.4 in the value.", "log₁₀ K of binding": {"ωB97M-V": 4.1, "PBE0-D3(BJ)": 5.5, "r²SCAN-D4": 5.6}, "agreement": "The 3 methods agree in sign, and span 1.5, or 37% of ωB97M-V's value. They share the structures and the model of the water, whose errors aren't in that spread."}, {"model": "with no outer waters", "equation": "[La(H₂O)₉]³⁺ + C₄H₄O₆²⁻ ⇌ [La(C₄H₄O₆)(H₂O)₇]⁺ + 2 H₂O", "known_error": "Against 553 binding constants that were measured, or follow from measured constants, ωB97M-V's values with no outer waters were 9.3 powers of ten off on average (185% of their mean size), with a mean error of +9.3. The other methods' average misses were: PBE0-D3(BJ) 10.0, r²SCAN-D4 10.1, LC-ωPBE-D3(BJ) 10.4, CCSD(T) 9.1 (on 188). Between like-charged cases that differ only in the ion or the ligand, the 2741 changes were off by 121% of their measured mean size, and 93% of the 1754 of a power of ten or more had the right sign. Within one oxidation state, the 2708 changes were off by 120% of their measured mean size, and 93% of the 1736 of a power of ten or more had the right sign. The check of ωB97M-V, whose marks were 2 powers of ten, 50% and 85%, was missed. For the 80 with a ligand that we class, like this one, as binding by three or more donors, the mean error was +16.8, with a standard deviation of 9.9. For the 22 with this case's charges, the mean error was +14.4, with a standard deviation of 6.3. For the 10 with this ion, the mean error was +6.9, with a standard deviation of 5.5. For the 13 with this ligand, the mean error was +6.7, with a standard deviation of 3.4.", "log₁₀ K of binding": {"ωB97M-V": 8.5, "PBE0-D3(BJ)": 8.4, "r²SCAN-D4": 8.7, "LC-ωPBE-D3(BJ)": 7.8}, "agreement": "The 4 methods agree in sign, and span 0.9, or 11% of ωB97M-V's value. They share the structures and the model of the water, whose errors aren't in that spread.", "in_another_continuum": {"ωB97M-V in C-PCM": 16.9}}], "free_energy's_parts_kJ_per_mol": {"ωB97M-V energy in a vacuum": -2043.7, "ωB97M-V SMD solvation": 1981.7, "B3LYP-D4 nuclear motion, with spin and symmetry": 13.6, "total with no outer waters": -48.4, "ωB97M-V change to the model with outer waters": 24.8, "total with 12 outer waters": -23.6}, "species": [{"species": "[La(H₂O)₉]³⁺", "spin": "singlet", "coordination_number": 9, "shape": "tricapped trigonal prismatic", "bonds_to_the_centre": [{"donor": "H₂O", "B3LYP-D4_lengths_Å": [2.641, 2.646, 2.65, 2.651, 2.655, 2.655, 2.656, 2.662, 2.664], "ωB97M-V_bond_orders": [0.26, 0.25, 0.25, 0.25, 0.25, 0.25, 0.24, 0.24, 0.24]}], "ωB97M-V_charges_e": {"La": 1.75, "H₂O, on average": 0.14}, "most_positive_proton": {"on": "O", "ωB97M-V_charge_e": 0.426, "B3LYP-D4_bond_length_Å": 0.97}, "ωB97M-V_levels_eV": {"highest filled": -12.187, "lowest empty": 0.184}, "ωB97M-V_dipole_D": 1.79, "ωB97M-V_SMD_solvation_energy_kJ_per_mol": -1807.2, "B3LYP-D4_zero_point_energy_kJ_per_mol": 554.2, "symmetry_number": 6, "searched": {"relaxations by the learned potential": 528, "constitutions ranked by DFT": 21, "forms that DFT began to relax": 13}, "other_forms": [{"form": "[La(H₂O)₈]³⁺", "spin": "singlet", "shape": "square antiprismatic", "donors": {"H₂O": 8}, "free_energy_above_it_with_no_outer_waters_kJ_per_mol": {"ωB97M-V": 7.3, "PBE0-D3(BJ)": 3.0, "r²SCAN-D4": 10.3, "LC-ωPBE-D3(BJ)": 1.9}}, {"form": "[La(H₂O)₁₀]³⁺", "spin": "singlet", "shape": "bicapped square antiprismatic", "donors": {"H₂O": 10}, "free_energy_above_it_with_no_outer_waters_kJ_per_mol": {"ωB97M-V": 26.3, "PBE0-D3(BJ)": 30.6, "r²SCAN-D4": 25.0, "LC-ωPBE-D3(BJ)": 33.5}}], "forms_compared_with_outer_waters": {"about": "Each is from its own search, and as DFT left it. Their free energies are by ωB97M-V and the learned potential's vibrations, and are unsure by about 10 kJ/mol. ", "forms": [{"form": "[La(H₂O)₉]³⁺", "spin": "singlet", "shape": "capped square antiprismatic", "donors": {"H₂O": 9}, "free_energy_kJ_per_mol": 0}, {"form": "[La(H₂O)₈]³⁺", "spin": "singlet", "shape": "dodecahedral", "donors": {"H₂O": 8}, "free_energy_kJ_per_mol": 6}]}, "its_clusters_with_outer_waters": [{"hydrogen_bonds_given_to_the_outer_waters": 17, "hydrogen_bonds_taken_from_them": 7, "ωB97M-V_charge_on_them_e": 0.63, "B3LYP-D4_bonds_to_the_centre_Å": {"H₂O": [2.608, 2.65, 2.668, 2.682, 2.689, 2.706, 2.726, 2.734, 2.77]}, "ωB97M-V_chemical_potential_less_that_with_no_outer_waters_kJ_per_mol": 7.0}, {"hydrogen_bonds_given_to_the_outer_waters": 17, "hydrogen_bonds_taken_from_them": 4, "ωB97M-V_charge_on_them_e": 0.75, "B3LYP-D4_bonds_to_the_centre_Å": {"H₂O": [2.608, 2.616, 2.645, 2.663, 2.668, 2.675, 2.704, 2.715, 2.719]}, "ωB97M-V_chemical_potential_less_that_with_no_outer_waters_kJ_per_mol": -7.0}]}, {"species": "C₄H₄O₆²⁻", "spin": "singlet", "the_ligands'_movable_protons_are_on": {"alcohol O": 2}, "most_positive_proton": {"on": "O", "ωB97M-V_charge_e": 0.388, "B3LYP-D4_bond_length_Å": 0.979}, "ωB97M-V_most_negative_donor's_charge_e": -0.76, "ωB97M-V_levels_eV": {"highest filled": -9.441, "lowest empty": 1.04}, "ωB97M-V_dipole_D": 1.06, "ωB97M-V_SMD_solvation_energy_kJ_per_mol": -818.2, "B3LYP-D4_zero_point_energy_kJ_per_mol": 233.3, "symmetry_number": 2, "searched": {"relaxations by the learned potential": 220, "constitutions ranked by DFT": 2, "forms that DFT began to relax": 2}, "its_clusters_with_outer_waters": [{"hydrogen_bonds_given_to_the_outer_waters": 0, "hydrogen_bonds_taken_from_them": 10, "ωB97M-V_charge_on_them_e": -0.6, "ωB97M-V_chemical_potential_less_that_with_no_outer_waters_kJ_per_mol": -13.2}, {"hydrogen_bonds_given_to_the_outer_waters": 0, "hydrogen_bonds_taken_from_them": 9, "ωB97M-V_charge_on_them_e": -0.59, "ωB97M-V_chemical_potential_less_that_with_no_outer_waters_kJ_per_mol": -13.2}, {"hydrogen_bonds_given_to_the_outer_waters": 0, "hydrogen_bonds_taken_from_them": 9, "ωB97M-V_charge_on_them_e": -0.6, "ωB97M-V_chemical_potential_less_that_with_no_outer_waters_kJ_per_mol": -10.6}]}, {"species": "[La(C₄H₄O₆)(H₂O)₇]⁺", "spin": "singlet", "coordination_number": 9, "shape": "capped square antiprismatic", "bonds_to_the_centre": [{"donor": "carboxyl O of C₄H₄O₆", "B3LYP-D4_lengths_Å": [2.561, 2.614], "ωB97M-V_bond_orders": [0.33, 0.28]}, {"donor": "H₂O", "B3LYP-D4_lengths_Å": [2.658, 2.66, 2.672, 2.672, 2.676, 2.689, 2.694], "ωB97M-V_bond_orders": [0.24, 0.25, 0.24, 0.24, 0.23, 0.23, 0.22]}], "ωB97M-V_charges_e": {"La": 1.67, "C₄H₄O₆": -1.44, "H₂O, on average": 0.11}, "the_ligands'_movable_protons_are_on": {"alcohol O": 2}, "most_positive_proton": {"on": "O", "ωB97M-V_charge_e": 0.425, "B3LYP-D4_bond_length_Å": 0.97}, "ωB97M-V_levels_eV": {"highest filled": -9.682, "lowest empty": 0.323}, "ωB97M-V_dipole_D": 33.31, "ωB97M-V_SMD_solvation_energy_kJ_per_mol": -582.1, "B3LYP-D4_zero_point_energy_kJ_per_mol": 676.7, "symmetry_number": 1, "searched": {"relaxations by the learned potential": 1056, "constitutions ranked by DFT": 128, "forms that DFT began to relax": 24}, "other_forms": [{"form": "[La(C₄H₄O₆)(H₂O)₆]⁺", "spin": "singlet", "shape": "dodecahedral", "donors": {"carboxyl O of C₄H₄O₆": 2, "H₂O": 6}, "the_ligands'_movable_protons_are_on": {"alcohol O": 2}, "free_energy_above_it_with_no_outer_waters_kJ_per_mol": {"ωB97M-V": -5.5, "PBE0-D3(BJ)": -9.5, "r²SCAN-D4": -2.8, "LC-ωPBE-D3(BJ)": -11.3}}, {"form": "[La(C₄H₄O₆)(H₂O)₆]⁺", "spin": "singlet", "shape": "tricapped trigonal prismatic", "donors": {"carboxyl O of C₄H₄O₆": 1, "alcohol OH of C₄H₄O₆": 2, "H₂O": 6}, "the_ligands'_movable_protons_are_on": {"alcohol O, bound to the centre": 2}, "free_energy_above_it_with_no_outer_waters_kJ_per_mol": {"ωB97M-V": -0.7, "PBE0-D3(BJ)": -1.9, "r²SCAN-D4": 3.7, "LC-ωPBE-D3(BJ)": -8.6}}], "B3LYP-D4_harmonic_wavenumbers_cm⁻¹": "17i 22 40 46 53 60 68 74 77 83 85 93 100 108 112 118 119 134 136 141 142 152 184 192 200 203 204 210 215 221 223 233 236 247 253 266 268 274 286 294 310 328 329 333 370 376 376 378 405 406 420 457 466 505 522 565 698 721 752 801 812 828 943 956 1038 1090 1093 1213 1222 1252 1334 1368 1373 1450 1468 1561 1565 1566 1568 1573 1581 1587 1595 1612 3089 3102 3322 3344 3686 3704 3712 3744 3761 3761 3762 3810 3812 3819 3830 3840 3840 3841", "B3LYP-D4_atoms_Å": "La 0.000 0.000 0.000; O 2.469 0.020 -0.857; C 3.191 -1.011 -1.004; O 2.980 -1.936 -1.826; C 4.391 -1.172 -0.060; O 5.374 -2.017 -0.628; C 3.955 -1.730 1.330; O 5.051 -1.689 2.225; C 2.752 -0.959 1.891; O 1.600 -1.318 1.503; O 2.992 0.005 2.658; H 4.844 -0.183 0.107; H 3.671 -2.784 1.193; O 0.271 -2.031 -1.741; O 1.049 1.696 1.760; O -2.412 -0.179 -1.101; O -1.223 -2.263 0.737; O 0.323 0.957 -2.497; O -0.957 2.480 -0.271; O -1.673 0.381 2.049; H 4.899 -2.643 -1.205; H 5.025 -0.819 2.662; H -0.163 -1.843 -2.587; H 1.242 -2.060 -1.941; H 1.477 2.469 1.361; H 1.773 1.194 2.212; H -2.650 -1.065 -1.416; H -2.590 0.411 -1.851; H -1.119 -2.851 -0.030; H -2.179 -2.207 0.889; H 1.287 0.829 -2.540; H 0.188 1.912 -2.600; H -1.576 2.611 -1.006; H -1.424 2.810 0.513; H -2.618 0.303 1.844; H -1.578 1.246 2.477", "forms_compared_with_outer_waters": {"about": "Each is from its own search, and as DFT left it. Their free energies are by ωB97M-V and the learned potential's vibrations, and are unsure by about 10 kJ/mol. ", "forms": [{"form": "[La(C₄H₄O₆)(H₂O)₇]⁺", "spin": "singlet", "shape": "capped square antiprismatic", "donors": {"carboxyl O of C₄H₄O₆": 2, "H₂O": 7}, "the_ligands'_movable_protons_are_on": {"alcohol O": 2}, "free_energy_kJ_per_mol": 0}, {"form": "[La(C₄H₄O₆)(H₂O)₆]⁺", "spin": "singlet", "shape": "square antiprismatic", "donors": {"carboxyl O of C₄H₄O₆": 2, "H₂O": 6}, "the_ligands'_movable_protons_are_on": {"alcohol O": 2}, "free_energy_kJ_per_mol": 10}]}, "its_clusters_with_outer_waters": [{"hydrogen_bonds_given_to_the_outer_waters": 11, "hydrogen_bonds_taken_from_them": 6, "ωB97M-V_charge_on_them_e": 0.33, "B3LYP-D4_bonds_to_the_centre_Å": {"carboxyl O of C₄H₄O₆": [2.57, 2.631], "H₂O": [2.661, 2.666, 2.667, 2.669, 2.675, 2.711, 2.721]}, "ωB97M-V_chemical_potential_less_that_with_no_outer_waters_kJ_per_mol": -5.6}], "the_first_cluster's_B3LYP-D4_atoms_Å": "La 0.000 0.000 0.000; O 2.584 0.172 -0.462; C 3.390 -0.779 -0.636; O 3.384 -1.571 -1.621; C 4.445 -1.031 0.449; O 5.491 -1.847 -0.040; C 3.822 -1.675 1.724; O 4.790 -1.726 2.757; C 2.577 -0.897 2.170; O 1.460 -1.261 1.699; O 2.761 0.082 2.935; H 4.867 -0.058 0.747; H 3.540 -2.709 1.482; O 0.637 -2.014 -1.714; O 1.018 1.803 1.750; O -2.381 -0.193 -1.173; O -1.226 -2.261 0.714; O 0.338 0.973 -2.468; O -1.080 2.423 -0.268; O -1.604 0.142 2.125; H 5.123 -2.325 -0.807; H 4.774 -0.862 3.204; H 0.270 -1.758 -2.595; H 1.615 -1.972 -1.806; H 1.430 2.531 1.244; H 1.728 1.323 2.244; H -2.600 -1.017 -1.672; H -2.507 0.557 -1.800; H -1.288 -3.003 0.072; H -2.120 -2.132 1.063; H 1.149 0.618 -2.909; H 0.393 1.947 -2.616; H -1.577 2.466 -1.117; H -1.734 2.698 0.423; H -2.525 0.260 1.816; H -1.439 0.909 2.714; O -1.068 -4.070 -1.341; H -0.260 -3.539 -1.545; H -0.806 -5.002 -1.336; O -2.740 2.194 -2.439; H -2.714 2.473 -3.365; H -3.630 2.447 -2.076; O -5.035 2.671 -1.098; H -4.906 3.538 -0.648; H -4.825 2.006 -0.409; O -2.823 -2.441 -2.656; H -2.329 -3.187 -2.243; H -3.699 -2.781 -2.892; O -2.934 3.129 1.612; H -3.444 2.301 1.509; H -2.368 3.009 2.406; O 0.816 3.653 -2.915; H 1.033 3.897 -1.986; H 0.044 4.194 -3.139; O -0.702 -1.169 -3.985; H -0.643 -0.278 -3.585; H -1.551 -1.545 -3.669; O 2.554 -0.020 -3.766; H 2.884 -0.644 -3.078; H 2.260 -0.584 -4.497; O -4.074 0.665 0.767; H -4.780 0.041 0.991; H -3.551 0.247 0.034; O -0.971 2.519 3.439; H -0.137 2.397 2.919; H -0.713 2.614 4.368; O -4.473 5.004 0.343; H -3.909 5.615 -0.155; H -3.852 4.471 0.892; O 1.182 3.895 -0.163; H 0.288 3.464 -0.169; H 1.046 4.773 0.223"}], "run_times": ["a search by a learned potential (OrbMol-v2, with a cheap continuum), with single points by B3LYP-D4 in C-PCM water in PySCF, 2 runs (3 to 31 atoms): 18 to 610 s each on 8 vCPUs (AMD EPYC).", "relaxation of the likeliest forms by B3LYP-D4 in C-PCM water, in PySCF, 6 runs (14 to 31 atoms): 79 to 1,680 s each on 8 vCPUs (AMD EPYC, Intel Xeon).", "a search by a learned potential (OrbMol-v2, with a cheap continuum), with single points and forces by B3LYP-D4 in C-PCM water in PySCF (31 atoms): 472 s on 8 vCPUs (AMD EPYC).", "a search by a learned potential (OrbMol-v2, with a cheap continuum and a closed-shell stand-in for the centre), with single points by B3LYP-D4 in C-PCM water in PySCF (28 atoms): 480 s on 8 vCPUs (AMD EPYC).", "a search by a learned potential (OrbMol-v2, with a cheap continuum and a closed-shell stand-in for the centre), with single points and forces by B3LYP-D4 in C-PCM water in PySCF (31 atoms): 455 s on 8 vCPUs (Intel Xeon).", "relaxation of the likeliest forms by B3LYP-D4 in C-PCM water, in PySCF (3 atoms): 17 s on 4 vCPUs (AMD EPYC).", "vibrations by B3LYP-D4 in C-PCM water, in PySCF (3 atoms): 5 s on 4 vCPUs (AMD EPYC).", "def2-TZVPD single points in PySCF, in four functionals in SMD water, and in ωB97M-V also in C-PCM and a vacuum, 5 runs (3 to 28 atoms): 11 to 849 s each on 4 vCPUs (AMD EPYC, Intel Xeon).", "def2-TZVPD single points in PySCF, with no result as it ran out of memory, 2 runs: 41 to 49 s each on 4 vCPUs (AMD EPYC, Intel Xeon).", "def2-TZVPD single points in PySCF, in four functionals in SMD water, and in ωB97M-V also in C-PCM and a vacuum, 7 runs (27 to 33 atoms): 718 to 1,574 s each on 8 vCPUs (AMD EPYC, Intel Xeon).", "vibrations by B3LYP-D4 in C-PCM water, in PySCF, 5 runs (14 to 31 atoms): 124 to 1,394 s each on 16 vCPUs (AMD EPYC, Intel Xeon).", "a search of outer waters by a learned potential (OrbMol-v2, with a cheap continuum), 9 runs (50 to 72 atoms): 668 to 1,947 s each on 32 vCPUs (AMD EPYC, Intel Xeon).", "relaxation with outer waters by B3LYP-D4 in C-PCM water, in PySCF, 11 runs (50 to 64 atoms): 857 to 1,263 s each on 16 vCPUs (AMD EPYC, Intel Xeon).", "a search of outer waters by a learned potential (OrbMol-v2, with a cheap continuum), with a closed-shell stand-in for the centre, 6 runs (61 to 72 atoms): 1,634 to 3,139 s each on 32 vCPUs (AMD EPYC).", "def2-TZVPD single points in PySCF, in three functionals in SMD water, 4 runs (61 to 64 atoms): 777 to 1,331 s each on 32 vCPUs (AMD EPYC, Intel Xeon).", "vibrations with outer waters by B3LYP-D4 in C-PCM water, in PySCF, 18 runs (50 to 72 atoms): 1,319 to 3,839 s each on 32 vCPUs (AMD EPYC, Intel Xeon).", "a search by a learned potential (OrbMol-v2, with a cheap continuum), with single points by B3LYP-D4 in C-PCM water in PySCF (14 atoms): 129 s on 16 vCPUs (AMD EPYC).", "def2-TZVPD single points in PySCF, in three functionals in SMD water, 3 runs (50 atoms): 1,059 to 1,261 s each on 16 vCPUs (AMD EPYC, Intel Xeon).", "a search by a learned potential (OrbMol-v2, with a cheap continuum), with single points and forces by B3LYP-D4 in C-PCM water in PySCF, 2 runs (39 atoms): 1,546 to 2,148 s each on 16 vCPUs (AMD EPYC).", "relaxation of the likeliest forms by B3LYP-D4 in C-PCM water, in PySCF, 5 runs (33 to 39 atoms): 264 to 1,784 s each on 16 vCPUs (AMD EPYC).", "a search by a learned potential (OrbMol-v2, with a cheap continuum and a closed-shell stand-in for the centre), with single points and forces by B3LYP-D4 in C-PCM water in PySCF, 2 runs (39 atoms): 1,096 to 2,338 s each on 16 vCPUs (AMD EPYC, Intel Xeon).", "def2-TZVPD single points in PySCF, in four functionals in SMD water, and in ωB97M-V also in C-PCM and a vacuum, 4 runs (36 to 39 atoms): 790 to 1,342 s each on 16 vCPUs (AMD EPYC).", "vibrations by B3LYP-D4 in C-PCM water, in PySCF, 3 runs (33 to 36 atoms): 1,482 to 2,047 s each on 32 vCPUs (AMD EPYC, Intel Xeon).", "relaxation with outer waters by B3LYP-D4 in C-PCM water, in PySCF, 4 runs (69 to 72 atoms): 1,003 to 7,973 s each on 32 vCPUs (AMD EPYC, Intel Xeon).", "def2-TZVPD single points in PySCF, in three functionals in SMD water, 2 runs (69 to 72 atoms): 1,180 to 1,217 s each on 60 vCPUs (AMD EPYC, Intel Xeon)."]}